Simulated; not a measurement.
{"formula": "TlNbOBr4", "space_group": "C2", "property": "electronic permittivity and Born charges", "method": {"name": "HSE06 perturbation theory, with the ions held, on the structure from r²SCAN+rVV10", "program": "dft", "known_error": "In our tests of HSE06 on 19 crystals without moments, the electronic permittivity was typically 2% from the measured one, and at worst 35% too low."}, "notes": ["Those differ slightly, which adds to the error of any difference between the runs, and can by itself fail a check.", "The indices and the reflectance, at normal incidence, hold well below the gap and above the vibrations, and the polarisability is by Clausius and Mossotti's relation. A single permittivity is a mean over directions, and the single index and the reflectance follow from the mean electronic permittivity. The principal indices are listed lowest first, and the birefringence is their spread.", "Tensors have x along a and y in the plane of a and b, and a Born tensor is that of the atom at its site's listed position, with a row for each direction of the field. An element's sites are numbered in the structure's order.", "The structure's stability wasn't tested in HSE06.", "The values leave out spin–orbit coupling.", "The remaining notes are on the crystal's structure and ground state.", "The gap of a halide in r²SCAN+rVV10 is typically 25 to 35% too narrow, by our tests."], "caution": "Some of these results are doubtful; see the notes after them.", "structure": {"cell": {"a": 13.062, "b": 3.97, "c": 7.656, "beta": 107.62}, "sites": [["Tl", "2a", 0, 0, 0], ["Nb", "2b", 0, 0.5547, 0.5], ["O", "2b", 0, 0.9997, 0.5], ["Br", "4c", 0.1421, 0.4896, 0.3358], ["Br", "4c", 0.1467, 0.4902, 0.8084]], "relaxed_in": "r²SCAN+rVV10", "starting_structure": "a calculated one from the Materials Project"}, "values": {"electronic_permittivity": 4.9, "refractive_index": 2.21, "principal_refractive_indices": [2.097, 2.12, 2.408], "birefringence": 0.311, "reflectance_below_the_gap": 0.142, "electronic_polarisability_Å3_per_formula_unit": 25.5, "electronic_permittivity_tensor": [[4.54, 0, -0.43], [0, 4.5, 0], [-0.43, 0, 5.65]], "born_charges_e": [{"site": "Tl", "mean": 1.93, "tensor": [[1.27, 0, -0.39], [0, 1.94, 0], [-0.31, 0, 2.58]]}, {"site": "Nb", "mean": 5.9, "tensor": [[5.02, 0, -0.62], [0, 6.29, 0], [-0.71, 0, 6.39]]}, {"site": "O", "mean": -2.49, "tensor": [[-0.76, 0, 0.09], [0, -5.77, 0], [0.08, 0, -0.95]]}, {"site": "Br1", "mean": -1.34, "tensor": [[-1.71, 0.15, 0.74], [0.06, -0.62, -0.04], [0.81, -0.13, -1.69]]}, {"site": "Br2", "mean": -1.33, "tensor": [[-1.05, 0.06, -0.28], [0.04, -0.62, 0.06], [-0.35, 0.17, -2.32]]}]}, "ground_state": {"method": "r²SCAN+rVV10", "program": "dft", "energy_above_hull_meV_per_atom": 0, "magnetic_order": "none"}, "notes_on_the_results": {"notes": ["The field's k-mesh was a little too coarse. So HSE06's response is corrected by two thirds of the change that r²SCAN shows from that mesh to a converged one, since HSE06's electronic permittivity changed by about that share in our tests. Uncorrected, the mean electronic permittivity is 4.76.", "Light that passes straight through the layers has indices of 2.120 and 2.408, which differ by 0.288.", "Where the gap without exact exchange is narrow or closed, as it is here, HSE06's electronic permittivity can be far off."]}, "run_times": {"this_property": ["HSE06 single point (7 atoms, 24 k-points): 11 s on 16 vCPUs (AMD EPYC).", "HSE06 DFPT permittivity and Born charges with their ground state (7 atoms, 24 k-points): 10 min on 16 vCPUs (AMD EPYC).", "r²SCAN DFPT permittivity and Born charges with their ground state (7 atoms, 24 k-points): 53 s on 4 vCPUs (AMD EPYC).", "r²SCAN DFPT permittivity and Born charges with their ground state (7 atoms, 80 k-points, further k-points of its own for the field's response): 17 s on 16 vCPUs (AMD EPYC).", "Together these used 2.8 vCPU-hours."]}}